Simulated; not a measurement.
{"material": "amorphous Sb₈Se₉₂", "family": "infrared chalcogenide glasses", "design": {"base": "Se", "second": "Sb", "second_percent": 8, "third": null, "third_percent": 0, "fourth": null, "fourth_percent": 0}, "nominal_atomic_percent": {"Sb": 8.0, "Se": 92.0}, "method": "One cell of this glass. A learned potential (a NEP) made a melt of about 100 atoms at 1400 K. The DFT code then cooled it on r²SCAN+rVV10's own forces, from 1200 to 300 K at 14 K/ps under 0.3 GPa, at Γ, with large-core PAW datasets, a cutoff of 300 eV, a smearing of 0.15 eV, steps of 10 fs and a loose convergence of the electrons. It then relaxed the atoms and the volume at 0 K, with its usual datasets. One cell's values scatter about the glass's. The load was chosen to bring six trial glasses near their measured densities when a learned potential cooled them. So fast a quench leaves more disorder than a real glass has, and the composition may really crystallise or unmix. The DFT code calculated the cells in r²SCAN+rVV10 at Γ, without spin. A cell counts as relaxed if no force is over 0.15 eV/Å. A learned potential proposes how the ions follow a strain or a field, and directions in which it slides are pinned. That can leave one cell's modulus a fifth too high. The moduli are Voigt's averages, an upper bound. Neighbours are counted within 0.4 Å of the sum of their covalent radii but not across four-membered rings, and their means are over the atoms. The mean bond length averages each kind of bond's median. The formation energy is from the elements' crystals, in the same build and at the same cutoff but on their own k-meshes, with no correction. The electrons' responses are plain r²SCAN's. ε∞ and the Born charges are by perturbation theory, on a shifted 2×2×2 mesh. The spectrum is the DFT code's, of independent electrons on a 2×2×2 mesh, with the empty bands raised by HSE06's shift. Tauc's line is fitted where α is 100,000 to 400,000 per cm. The index is at 1550 nm, from that spectrum alone. The index leaves out the defects' absorption, below the Tauc gap or under 0.25 eV in r²SCAN. From that cut up to the foot of the range of Tauc's fit, or to 0.2 eV above the cut if that is higher, ε₂ is capped by a curve of Tauc's form, (1 − cut/E)², which is scaled to meet the spectrum there, so that ε₂ falls to zero with no step. That shape is a choice. The cut, and the share of ε₂ that the cap keeps, are the whole glass's. A nearly gapless cell's index can be a fifth from the others'. In plain r²SCAN this cell's gap is 1.23 eV at Γ, but 1.11 eV on the spectrum's mesh, so a gap at Γ overstates its band gap.", "check_against_measurements": "None of these values has been checked against measurements.", "atoms_in_the_cell": {"Sb": 8, "Se": 92}, "density_g_per_cm3": 4.278, "youngs_modulus_gpa": null, "mean_coordination": 2.08, "mean_bond_length_angstrom": 2.414, "formation_energy_ev_per_atom": 0.034, "static_dielectric_constant": 8.433, "refractive_index": 2.615, "tauc_gap_ev": 1.554, "bulk_modulus_gpa": null, "shear_modulus_gpa": null, "electronic_dielectric_constant": 7.058, "hse06_gap_between_levels_at_gamma_ev": 1.782, "failures": [], "structure_relaxed_by_dft": {"cubic_cell_side_angstrom": 14.734, "positions_angstrom": {"Sb": [[0.436, 6.847, 11.385], [0.663, 4.749, 4.857], [1.545, 12.426, 8.129], [4.097, 14.609, 7.259], [6.142, 3.313, 9.595], [4.018, 4.542, 6.823], [8.92, 13.999, 13.198], [8.157, 7.776, 4.918]], "Se": [[3.008, 1.408, 11.223], [10.663, 1.827, 7.382], [5.867, 12.716, 14.079], [13.177, 1.837, 3.203], [13.822, 2.059, 10.986], [12.097, 14.212, 11.717], [2.529, 0.972, 0.102], [3.378, 9.833, 14.436], [11.907, 11.629, 2.973], [7.835, 12.236, 7.29], [5.145, 13.241, 3.64], [9.197, 10.394, 11.176], [7.764, 5.236, 8.902], [6.36, 2.738, 2.378], [13.556, 9.273, 14.126], [8.022, 12.313, 0.219], [14.346, 12.776, 14.052], [11.033, 12.529, 12.957], [12.859, 5.666, 11.066], [9.75, 7.95, 6.971], [1.526, 9.098, 6.064], [13.407, 3.924, 9.577], [3.76, 12.017, 6.911], [3.883, 4.575, 9.43], [1.435, 4.528, 12.058], [5.196, 9.452, 1.226], [4.941, 5.359, 12.791], [5.972, 2.067, 13.385], [5.732, 14.353, 9.369], [0.864, 14.405, 6.467], [6.613, 11.423, 3.797], [12.991, 4.289, 5.735], [14.179, 11.147, 10.873], [10.002, 3.963, 2.607], [11.022, 7.266, 0.98], [6.085, 1.029, 0.832], [9.789, 9.237, 1.129], [9.644, 4.675, 4.844], [13.045, 9.164, 10.451], [0.493, 1.778, 14.072], [1.946, 3.066, 6.376], [11.21, 13.58, 9.543], [5.735, 0.107, 5.243], [3.008, 10.152, 9.937], [5.587, 11.159, 12.314], [12.936, 1.431, 7.38], [7.236, 11.638, 10.721], [2.931, 11.952, 0.638], [3.188, 4.758, 2.609], [2.846, 5.138, 13.806], [9.973, 1.155, 14.691], [7.612, 3.709, 13.503], [5.247, 7.672, 12.378], [7.86, 14.347, 8.467], [9.671, 2.682, 12.938], [0.04, 10.487, 7.183], [5.809, 2.659, 7.071], [14.118, 8.729, 3.129], [11.962, 8.609, 12.558], [10.135, 10.12, 3.283], [7.381, 5.284, 4.919], [8.945, 13.858, 3.026], [5.204, 9.684, 4.593], [9.94, 12.528, 6.366], [1.216, 6.975, 8.863], [9.899, 2.178, 9.606], [14.053, 13.33, 5.001], [13.063, 13.851, 8.228], [1.386, 9.739, 3.807], [0.643, 11.866, 1.236], [12.949, 6.209, 7.128], [8.821, 6.979, 12.377], [4.331, 2.926, 3.58], [3.126, 14.484, 12.874], [9.716, 4.484, 9.984], [7.18, 8.053, 13.668], [9.272, 5.662, 1.217], [0.954, 0.95, 10.113], [14.558, 6.739, 2.006], [3.261, 7.789, 9.707], [14.325, 14.468, 3.018], [4.182, 6.677, 3.515], [10.852, 13.327, 1.742], [11.896, 7.944, 5.99], [8.748, 8.222, 10.376], [6.34, 8.823, 6.462], [13.593, 0.162, 14.696], [0.361, 7.539, 14.529], [1.556, 10.53, 11.758], [0.228, 3.283, 2.729], [5.576, 7.213, 1.643], [9.816, 14.515, 5.082]]}}, "notes_on_the_results": {"why_null": "Values of youngs_modulus_gpa, bulk_modulus_gpa and shear_modulus_gpa that aren't known to be sound are left out."}, "run_times": ["melt and quench on a learned NEP in LAMMPS, and an anneal on PET-MAD-S 1.6, of which only 4 hot melts are used here, 6 runs (100 atoms): 858 to 1,110 s each on 4 vCPUs (AMD EPYC).", "r²SCAN+rVV10 dynamics in the DFT code, for one of a quench's four stages, 16 runs (100 atoms): 182 to 247 s each on one H100.", "r²SCAN+rVV10 relaxation, 4 runs (100 atoms): 149 to 364 s each on 8 vCPUs (AMD EPYC, Intel Xeon).", "r²SCAN optical spectrum and HSE06 levels in the DFT code, 4 runs (100 atoms): 214 to 378 s each on 16 vCPUs (AMD EPYC, Intel Xeon).", "r²SCAN+rVV10 elastic constants in the DFT code, with the ions' moves proposed by the learned potential PET-MAD-S 1.6, 4 runs (100 atoms): 185 to 394 s each on 16 vCPUs (AMD EPYC, Intel Xeon).", "r²SCAN response to a field in the DFT code, 4 runs (100 atoms): 20 to 34 s each on one H100.", "r²SCAN+rVV10 force constants in the DFT code, along moves proposed by the learned potential PET-MAD-S 1.6, 4 runs (100 atoms): 121 to 253 s each on 16 vCPUs (AMD EPYC, Intel Xeon)."]}